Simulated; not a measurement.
{"formula": "InF2", "space_group": "C2/c", "property": "surface energy and band edges", "of": {"face": "(1 0 0)", "termination": "half a plane of In, with F at 1.34 Å beneath it as cut"}, "method": {"name": "r²SCAN on a slab, with HSE06 for the band edges that are marked so", "program": "dft", "known_error": "In our tests on ten faces, ionisation energies were on average 0.4 eV off in HSE06 and 0.8 in r²SCAN, and up to 1.1 and 1.7 too low (MgO), and seven faces' affinities 0.3 and 0.4 eV off on average, and up to 0.9 and 1.2; the surface energy is untested."}, "notes": ["The cut leaves half of one plane on each side, and a face that ends in a whole plane can have very different values.", "The cut breaks 13.0 In–F (2.41 to 2.65 Å) bonds per nm², for the two new faces together.", "The slab is bare and stoichiometric. A learned potential (PET-OMat) chose its cut and starting positions, from which r²SCAN relaxed it, with its middle held. A reconstruction may have been missed.", "The remaining notes are on the crystal's structure and ground state.", "The gap of a halide in r²SCAN is typically 25 to 35% too narrow, by our tests."], "values": {"surface_energy_J_per_m2": 0.18, "ionisation_energy_eV": 5.01, "electron_affinity_eV": 3.64, "ionisation_energy_hse06_eV": 5.19, "electron_affinity_hse06_eV": 3.28, "gap_at_face_eV": 1.37, "tensile_surface_stress_averaged_over_directions_N_per_m": 0.1, "outer_atoms_move_out_from_slab_middle_A": {"In": -0.28}}, "structure": {"cell": {"a": 13.382, "b": 5.287, "c": 5.829, "beta": 106.36}, "sites": [["In", "4c", 0.25, 0.25, 0], ["In", "4e", 0, 0.2457, 0.25], ["F", "8f", 0.1045, 0.405, 0.9522], ["F", "8f", 0.2037, 0.0633, 0.6682]], "relaxed_in": "r²SCAN", "starting_structure": "a calculated one from the Alexandria database", "slab": {"atoms": 36, "thickness_A": 19.3, "surface_cell": {"a": 5.29, "b": 5.83, "gamma": 90.0}}}, "ground_state": {"method": "r²SCAN", "program": "dft", "energy_above_hull_meV_per_atom": 0, "magnetic_order": "none"}, "run_times": {"this_property": ["The learned potential PET-OMat, first guess at the structure, which DFT may not use (12 atoms): 11 s on 4 vCPUs (Intel Xeon).", "The learned potential PET-OMat, screening and relaxations of candidate slabs, 3 runs (at most 128 atoms): from 2.5 min (1 face) to 9.4 min (15 faces) on 16 vCPUs (AMD EPYC), summing to 14 min.", "r²SCAN relaxation in a fixed cell, 10 runs (cell with vacuum): from 12 s (24 atoms, 12 k-points, 5 steps) to 72 s (36 atoms, 9 k-points, 17 steps) on 16 vCPUs (AMD EPYC), summing to 6.1 min.", "r²SCAN single point, 10 runs (cell with vacuum): from 11 s (24 atoms, 16 k-points) to 25 s (60 atoms, 9 k-points) on 16 vCPUs (AMD EPYC), summing to 3.0 min.", "r²SCAN single point, 8 runs: from 6 s (12 atoms, 63 k-points) to 23 s (36 atoms, 4 k-points, cell with vacuum) on 4 vCPUs (AMD EPYC), summing to 2.0 min.", "r²SCAN single point with band energies, 5 runs (cell with vacuum): from 39 s (60 atoms, 9 k-points, bands at 20 k-points) to 51 s (36 atoms, 16 k-points, bands at 38 k-points) on 16 vCPUs (AMD EPYC), summing to 3.8 min.", "r²SCAN single point with band energies, 2 runs (12 atoms, bands at 1 k-point): 6 s (48 k-points) and 10 s (75 k-points) on 4 vCPUs (AMD EPYC).", "HSE06 single point with band energies (12 atoms, 75 k-points, bands at 2 k-points): 22 s on 16 vCPUs (AMD EPYC).", "HSE06 single point, 5 runs (cell with vacuum): from 29 s (24 atoms, 9 k-points) to 42 s (36 atoms, 4 k-points) on 16 vCPUs (AMD EPYC), summing to 3.2 min.", "Together these used 8.4 vCPU-hours.", "These runs were for 5 cuts of its faces together."]}}